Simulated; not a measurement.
{"formula": "MgZnO2", "space_group": "Pmc2_1", "property": "elastic stiffness", "method": {"name": "r²SCAN, from the stresses under strains of about 1% with the atoms relaxed, at 0 K", "program": "dft", "known_error": "In our tests of r²SCAN on semiconductors and insulators without moments, the bulk modulus was typically 6% from the measured one (167 crystals), and the shear modulus 4%, mostly too high (57)."}, "notes": ["The constants are the independent ones, in Voigt's notation, with x along a and y in the plane of a and b.", "The first three moduli are a polycrystal's, as Hill's means of Reuss's and Voigt's bounds, and they give the sound speeds and the Debye temperature. The hydrostatic bulk modulus is a single crystal's, in the limit of zero pressure. The minimum conductivity is Cahill's estimate of what vibrations alone would carry in the same solid fully disordered, at high temperature, and isn't the crystal's.", "An elastically stable crystal can still have unstable vibrations.", "The remaining notes are on the crystal's structure and ground state.", "The gap in r²SCAN is typically 20 to 30% too narrow, by our tests."], "values": {"bulk_modulus_GPa": 137, "shear_modulus_GPa": 46.1, "young_modulus_GPa": 124, "poisson_ratio": 0.35, "elastically_stable": true, "elastic_constants_GPa": {"C11": 209, "C12": 114, "C13": 103, "C22": 201, "C23": 102, "C33": 185, "C44": 46.7, "C55": 46.5, "C66": 45.1}, "density_g_per_cm3": 4.28, "hydrostatic_bulk_modulus_GPa": 136, "bulk_modulus_bounds_GPa": [136, 137], "shear_modulus_bounds_GPa": [46.0, 46.1], "universal_anisotropy_index": 0.01, "bulk_over_shear_modulus": 2.96, "young_moduli_along_x_y_z_GPa": [129, 123, 120], "linear_compressibilities_along_x_y_z_per_TPa": [2.06, 2.28, 2.99], "longitudinal_sound_speed_km_per_s": 6.8, "transverse_sound_speed_km_per_s": 3.28, "mean_sound_speed_km_per_s": 3.69, "debye_temperature_K": 482, "minimum_lattice_thermal_conductivity_W_per_m_K": 1.4}, "structure": {"cell": {"a": 3.265, "b": 5.614, "c": 5.153}, "sites": [["Mg", "2a", 0, 0.1706, 0], ["Zn", "2b", 0.5, 0.3329, 0.5002], ["O", "2a", 0, 0.1638, 0.6163], ["O", "2b", 0.5, 0.3324, 0.1146]], "relaxed_in": "r²SCAN", "starting_structure": "an ordered model of a disordered alloy, made by putting other elements into a structure from the Materials Project or the Crystallography Open Database and relaxing it with the learned potential PET-OMat"}, "ground_state": {"method": "r²SCAN", "program": "dft", "energy_above_hull_meV_per_atom": 51, "magnetic_order": "none"}, "run_times": {"this_property": ["r²SCAN relaxation in a fixed cell for the elastic constants, 6 runs (8 atoms, 180 k-points, 4 steps): 20 to 31 s each on 4 vCPUs, summing to 2.5 min."]}}